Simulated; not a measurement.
{"formula": "CdTeAt", "space_group": "C2/m", "property": "effective masses", "method": {"name": "r²SCAN+rVV10 without spin–orbit coupling or phonons, as the bare bands' conductivity masses, averaged over each edge's carriers at 300 K", "program": "The DFT code and BoltzTraP2 26.3.1", "known_error": "Without spin–orbit coupling, masses in compounds of Tl, Pb, Bi, Po or At can be far off, and in our tests on two lead chalcogenides were about four times the measured ones or more."}, "notes": ["The layers lie in the bc plane.", "A carrier's mass is the harmonic mean over directions.", "The distance to the next band is the least at one k-point, among the states within 0.1 eV of the edge.", "Spin–orbit coupling on its heavy atoms can change the masses markedly.", "Coordinates of k are in the reciprocal axes of the conventional cell.", "The remaining notes are on the crystal's structure and ground state.", "Nearly all the compounds of At from which the hull is built are copies of like elements' compounds, so a missing competing phase is likelier than usual.", "Spin–orbit coupling, left out unless a result names it, is strong in At. In our r²SCAN tests it raised four astatides' formation energies by 0.2 eV per At atom, lowered KAtF₄'s by as much, and narrowed the astatides' gaps by up to 0.9 eV.", "Without spin–orbit coupling, a narrow gap in r²SCAN+rVV10 of a compound of Sb, Te, Hg or Tl can be too wide as well as too narrow.", "With spin–orbit coupling a gap in r²SCAN+rVV10 is usually too narrow, so it needn't be nearer the real one than the gap without."], "values": {"electron_mass_mₑ": 0.22, "electron_masses_by_direction_mₑ": {"at 8° from [101]": 0.12, "at 20° from [10−1]": 0.33, "along b": 0.38}, "electron_mass_within_layers_mₑ": 0.27, "electron_density_of_states_mass_mₑ": 0.37, "effective_density_of_conduction_states_at_300_K_per_cm3": 5.6e+18, "conduction_bottom_at": "near k = (0.47, 0, 0.15)", "distance_to_the_next_conduction_band_eV": 1.2, "hole_mass_mₑ": 0.58, "hole_masses_by_direction_mₑ": {"along b": 0.25, "at 13° from [101]": 1.1, "at 15° from [10−1]": 6.2}, "hole_mass_within_layers_mₑ": 0.44, "hole_density_of_states_mass_mₑ": 1.2, "effective_density_of_valence_states_at_300_K_per_cm3": 3.2e+19, "valence_top_at": "zone-boundary point k = (1, 0, −0.5)", "distance_to_the_next_valence_band_eV": 0.38}, "structure": {"cell": {"a": 13.095, "b": 4.491, "c": 7.891, "beta": 97.1}, "sites": [["Cd", "4i", 0.0644, 0, 0.2861], ["Te", "4i", 0.3993, 0, 0.9153], ["At", "4i", 0.1524, 0, 0.6442]], "relaxed_in": "r²SCAN+rVV10", "starting_structure": "a guess, made by putting other elements into another crystal's structure, with its cell estimated from like compounds, by learned potentials and a fit to DFT's volumes"}, "ground_state": {"method": "r²SCAN+rVV10", "program": "dft", "energy_above_hull_meV_per_atom": 30, "magnetic_order": "none"}, "run_times": {"this_property": ["r²SCAN+rVV10 single point with band energies, 2 runs (6 atoms, 45 k-points): 25 s (bands at 1 k-point) and 43 s (bands at 82 k-points) on 4 vCPUs (Intel Xeon).", "r²SCAN+rVV10 single point with band energies, 4 runs (6 atoms, 45 k-points): from 10 s (bands at 290 k-points) to 44 s (bands at 320 k-points) on 16 vCPUs, summing to 1.9 min.", "BoltzTraP2, band interpolation and Boltzmann transport (6 atoms, 3 bands, 590 irreducible k-points): 6 s on 4 vCPUs (AMD EPYC).", "Together these used 35 vCPU-minutes."]}}